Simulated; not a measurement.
{"formula": "Ba2GaSbO", "space_group": "P2_1/m", "property": "effective masses", "method": {"name": "r²SCAN+rVV10 without spin–orbit coupling or phonons, as the bare bands' conductivity masses, averaged over each edge's carriers at 300 K", "program": "The DFT code and BoltzTraP2 26.3.1", "known_error": "In our tests against HSE06 with spin–orbit coupling, r²SCAN's mean masses were 8% off for the electrons of 12 semiconductors and 13% off for the holes of nine, which were mostly too light."}, "notes": ["A carrier's mass is the harmonic mean over directions.", "The distance to the next band is the least at one k-point, among the states within 0.1 eV of the edge.", "Coordinates of k are in the reciprocal axes of the conventional cell."], "caution": "The crystal's structure or ground state is in some doubt; see the notes after the results.", "values": {"electron_mass_mₑ": 0.24, "electron_masses_by_direction_mₑ": {"along b": 0.14, "at 18° from [10−1]": 0.22, "at 4° from [101]": 1.0}, "electron_density_of_states_mass_mₑ": 0.29, "effective_density_of_conduction_states_at_300_K_per_cm3": 4e+18, "conduction_bottom_at": "zone-boundary point k = (0.5, 0, −0.5)", "distance_to_the_next_conduction_band_eV": 0.39, "hole_mass_mₑ": 0.52, "hole_masses_by_direction_mₑ": {"along b": 0.33, "at 22° from the normal to the bc plane": 0.43, "at 7° from [10−1]": 2.1}, "hole_density_of_states_mass_mₑ": 1.2, "effective_density_of_valence_states_at_300_K_per_cm3": 3.4e+19, "valence_top_at": "near k = (0.5, 0.12, −0.01)", "distance_to_the_next_valence_band_eV": 0.82}, "structure": {"cell": {"a": 6.807, "b": 4.539, "c": 9.98, "beta": 104.46}, "sites": [["Ba", "2e", 0.1864, 0.25, 0.4088], ["Ba", "2e", 0.7045, 0.25, 0.9135], ["Ga", "2e", 0.649, 0.25, 0.3235], ["Sb", "2e", 0.1736, 0.25, 0.7881], ["O", "2e", 0.3729, 0.25, 0.2205]], "relaxed_in": "r²SCAN+rVV10", "starting_structure": "a calculated one from the Alexandria database"}, "ground_state": {"method": "r²SCAN+rVV10", "program": "dft", "energy_above_hull_meV_per_atom": 60, "magnetic_order": "none"}, "notes_on_the_results": {"notes": ["The remaining notes are on the crystal's structure and ground state.", "In r²SCAN+rVV10, a gap as narrow as this crystal's is often half the real one, or less."]}, "run_times": {"this_property": ["r²SCAN+rVV10 single point with band energies, 6 runs (10 atoms, 80 k-points): from 11 s (bands at 56 k-points) to 20 s (bands at 320 k-points) on 16 vCPUs (AMD EPYC), summing to 95 s.", "r²SCAN+rVV10 single point with band energies (10 atoms, 80 k-points, bands at 1 k-point): 10 s on 4 vCPUs (AMD EPYC).", "BoltzTraP2, band interpolation and Boltzmann transport (10 atoms, 3 bands, 699 irreducible k-points): 24 s on 4 vCPUs (Intel Xeon).", "Together these used 28 vCPU-minutes."]}}